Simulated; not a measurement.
{"formula": "YPt5", "space_group": "Cmmm", "property": "relaxed structure and formation energy", "method": {"name": "r²SCAN", "program": "our DFT code", "known_error": "On alloys and other crystals with few anions or none in our tests, it missed measured formation enthalpies by 0.05 eV per atom and volumes by 1.5% on average. Its competing phases and elements may have used any of our builds. Put on one zero, their energies agreed within 0.13 meV per atom in nine of ten, but about one magnetic run in fifty ended in another state."}, "notes": ["A learned potential took the relaxation's first steps, and DFT finished it. No distortion of lower symmetry was looked for, except any that an order of spins or orbitals brings, so the crystal may be unstable against one.", "The values with spin–orbit coupling rest on a further run, with no atom moved. All the others leave it out. In our tests on six compounds, our DFT code and VASP differed by 0.01 eV per atom on average in the coupling's effect on the formation energy.", "The hull is built from a list of measured and predicted phases of these elements, in the same method. Most of those were relaxed by a learned potential and then loosely by DFT, which in a few left the potential's cell as it was.", "In our tests the cohesive energies of 22 transition metals missed by 0.4 eV per atom on average, and a compound carries its elements' errors in proportion.", "The states at the Fermi level are averaged over about 0.1 eV.", "A label such as Pt1 counts that element's sites, in the structure's order.", "The formation energy is relative to hcp Y (ferromagnetic in r²SCAN, unlike the real metal; the moments lower that metal by about 40 meV per Y atom) and fcc Pt."], "structure": {"cell": {"a": 4.033, "b": 12.311, "c": 4.016}, "sites": [["Y", "2a", 0, 0, 0], ["Pt", "2c", 0.5, 0, 0.5], ["Pt", "4i", 0, 0.3345, 0], ["Pt", "4j", 0, 0.173, 0.5]], "relaxed_in": "r²SCAN", "before_relaxation": {"source": "a calculated one from the Alexandria database", "space_group": "Cmmm", "cell": {"a": 4.078, "b": 12.394, "c": 4.041}, "sites": [["Y", "2a", 0, 0, 0], ["Pt", "2c", 0.5, 0, 0.5], ["Pt", "4i", 0, 0.3343, 0], ["Pt", "4j", 0, 0.173, 0.5]]}}, "values": {"formation_energy_eV_per_atom": -0.676, "energy_above_hull_meV_per_atom": 65, "cohesive_energy_eV_per_atom": 6.1, "band_gap_eV": 0.0, "states_at_fermi_level_per_eV_per_atom": 0.96, "unenhanced_sommerfeld_coefficient_mJ_per_K2_per_mol_of_atoms": 2.26, "density_g_per_cm3": 17.72, "volume_Å3_per_atom": 16.62, "magnetic_order": "none", "formation_energy_with_spin_orbit_eV_per_atom": -0.64, "band_gap_with_spin_orbit_eV": 0.0, "states_at_fermi_level_with_spin_orbit_per_eV_per_atom": 0.94, "dimensions_of_bonding": 3, "is_polar": false, "nearest_neighbours_Å": {"Pt–Pt": 2.77, "Y–Pt": 2.85}, "neighbours": {"Y": "12 Pt (4 at 2.85, 4 at 2.87 and 4 at 2.93 Å) [cuboctahedron]", "Pt1": "4 Y at 2.85 Å and 8 Pt (4 at 2.86 and 4 at 2.93 Å) [cuboctahedron]", "Pt2": "10 Pt at 2.83 to 2.90 Å and 2 Y at 2.87 Å [cuboctahedron]", "Pt3": "10 Pt at 2.77 to 2.93 Å and 2 Y at 2.93 Å [cuboctahedron]"}, "lowest_mixture_of_other_formulas": [{"formula": "YPt4", "space_group": "C2/m", "share_of_atoms": 0.833, "formation_energy_eV_per_atom": -0.865, "structure_is_by_analogy": true}, {"formula": "Pt", "share_of_atoms": 0.167}], "energy_above_that_mixture_meV_per_atom": 45}, "notes_on_the_results": {"notes": ["The crystal lies 65 meV per atom above another structure of this formula, one built by analogy with a form of CePt₅, in space group P6/mmm. That structure has a formation energy of −0.741 eV per atom and 18.1 Å³ per atom, and is listed with 6 atoms in its primitive cell. On its own mesh of k-points, that structure's gap is zero in r²SCAN.", "No lower state came from starting with parallel or opposed spins."]}, "run_times": {"relaxation_and_ground_state": ["The learned potential PET-MAD, first guess at the structure, which DFT may not use (6 atoms): 8 s on 4 vCPUs (AMD EPYC).", "Our DFT code, r²SCAN single point, 19 runs: from 8 s (6 atoms, 288 k-points, spin-polarised, light settings) to 52 s (12 atoms, 144 k-points, spin-polarised, light settings) on 4 vCPUs, summing to 5.7 min.", "Our DFT code, r²SCAN relaxation (6 atoms, 378 k-points, 5 steps): 24 s on 4 vCPUs (Intel Xeon).", "Our DFT code, r²SCAN relaxation (6 atoms, 864 k-points, 4 steps): 17 s on 16 vCPUs (Intel Xeon).", "Our DFT code, r²SCAN single point with band energies (6 atoms, 480 k-points, bands at 358 k-points): 8 s on 16 vCPUs (Intel Xeon).", "Our DFT code, r²SCAN single point with density of states (6 atoms, 192 k-points, 1,536-point k-mesh for the density of states): 25 s on 4 vCPUs (Intel Xeon).", "Our DFT code, r²SCAN+SOC single point with density of states (6 atoms, 192 k-points, 1,536-point k-mesh for the density of states): 17 s on 16 vCPUs (Intel Xeon).", "Together these used 38 vCPU-minutes."]}}